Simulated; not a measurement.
{"formula": "Sr3Al2P4", "space_group": "C2/c", "property": "point defect", "of": {"defect": "Al on P's site", "site": ["P", "8f", 0.1186, 0.3225, 0.0237]}, "method": {"name": "r²SCAN supercell at one k-point, searched from several starting structures in PBEsol, corrected for its size, and set against HSE06's band edges", "program": "VASP 6.6.1, with our DFT code for the band edges and the permittivity, and pydefect 0.10.1 for the correction", "known_error": "This sort of defect wasn't checked systematically, but donors' levels deeper than 0.1 eV were 0.4 eV from measured ones on average, and anion vacancies' 0.6 eV; formation energies were 0.5 eV off for Schottky and Frenkel pairs, nearly all in halides, and a like calculation of neutral oxygen vacancies was 0.8 eV off."}, "notes": ["The remaining notes are on the crystal's structure and ground state.", "The gap in r²SCAN is typically 20 to 30% too narrow, by our tests."], "caution": "Some of these results are doubtful; see the notes after them.", "structure": {"cell": {"a": 13.199, "b": 10.184, "c": 6.682, "beta": 91.21}, "sites": [["Sr", "4e", 0, 0.0983, 0.25], ["Sr", "8f", 0.1226, 0.3692, 0.5427], ["Al", "8f", 0.2051, 0.1231, 0.9197], ["P", "8f", 0.1186, 0.3225, 0.0237], ["P", "8f", 0.1608, 0.0789, 0.5789]], "relaxed_in": "r²SCAN", "starting_structure": "a calculated one from the Materials Project"}, "values": {"host_band_gap_eV": 1.98, "stable_charges": null, "transition_levels": [{"charges": "+4/+2", "above_valence_band_eV": null, "below_conduction_band_eV": null}, {"charges": "+2/+1", "above_valence_band_eV": null, "below_conduction_band_eV": null}, {"charges": "+1/0", "above_valence_band_eV": 0.6, "below_conduction_band_eV": 1.38}, {"charges": "0/-1", "above_valence_band_eV": 1.08, "below_conduction_band_eV": 0.9}, {"charges": "-1/-2", "above_valence_band_eV": 1.77, "below_conduction_band_eV": 0.2}], "formation_energy_with_fermi_level_at_valence_band_top_eV": {"+4": -0.17, "+3": 1.07, "+2": null, "+1": 1.62, "0": 2.22, "-1": 3.29, "-2": 5.07}, "formation_energy_with_fermi_level_in_mid_gap_eV": 2.22, "growth_for_these_energies": {"favours_the_defect": "most", "chemical_potentials_from_elements_at_0_K_eV": {"Al": -0.06, "P": -1.86}, "in_equilibrium_with": ["solid Sr₃AlP₃ (structure by analogy)", "solid SrAl₄ from the Materials Project"]}, "opposite_growth": {"chemical_potentials_from_elements_at_0_K_eV": {"Al": -1.34, "P": -0.27}, "in_equilibrium_with": ["solid SrP₂ from the Materials Project"], "adds_to_formation_energy_eV": 2.86}, "unpaired_electrons": {"+4": 0, "+2": 0, "+1": 1, "0": 2, "-1": 1, "-2": 0}, "capture_of_a_carrier": {"charge_before": -1, "captures": "hole", "zero_phonon_line_eV": 1.08, "relaxation_energy_eV": 0.35, "mean_phonon_energy_meV": 31, "huang_rhys_factor": 11.3, "classical_barrier_to_nonradiative_capture_eV": 0.38, "emission_peak_if_radiative_eV": 0.73, "emission_width_at_300_K_eV": 0.33}}, "ground_state": {"method": "r²SCAN", "program": "our DFT code", "energy_above_hull_meV_per_atom": 0, "magnetic_order": "none"}, "notes_on_the_results": {"notes": ["Charges from +4 to −2 were calculated, in a supercell of 54 atoms whose images lie 10.2 Å apart. There, at one mean-value k-point, away from Γ, VASP relaxed 27 defect structures with PBEsol, and then, with r²SCAN, the best at each charge that the defect held. A relaxation stops, often at its first step in the second functional, once it is predicted to gain under 4 meV more in the first or 8 meV in the second, and that gain is counted. One that runs out of steps may have up to 50 meV left. The size correction (after Kumagai and Oba) uses a static permittivity of 13.3 to 17.2 by axis. Of two sites it is on the one that is lowest at a charge of −2, by 0.73 eV in PBEsol. Its other charges were started only there, and on another site its levels may differ.", "Aligned by the mean electrostatic potential, HSE06's valence-band top lies 0.28 eV below r²SCAN's, and its conduction-band bottom 0.07 eV above r²SCAN's, whose gap is 1.62 eV with the supercell's settings. Unless it is said below, a deep level stays put while those edges move, so its depth changes by that edge's shift.", "At a charge of −2, it has 2 Al at 2.54 Å and 5 Sr at 3.12 to 3.35 Å, where P had 2 Al at 2.43 Å and 5 Sr at 3.14 to 3.50 Å. At a charge of −1, with one unpaired electron and 36% of the atoms' spin on one Al, it has 2 Al at 2.57 Å and 5 Sr at 3.17 to 3.45 Å, where P had 2 Al at 2.43 Å and 5 Sr at 3.14 to 3.50 Å. At a charge of 0, with two unpaired electrons and 34% of the atoms' spin on one Al, it has 2 Al at 2.64 Å and 5 Sr at 3.21 to 3.62 Å, where P had 2 Al at 2.43 Å and 5 Sr at 3.14 to 3.50 Å. At a charge of +1, with one unpaired electron and 37% of the atoms' spin on one Al, it has 2 Al at 2.57 to 2.71 Å, 1 P at 2.91 Å and 4 Sr at 3.12 to 3.62 Å, where P had 2 Al at 2.43 Å and 4 Sr at 3.14 to 3.25 Å, and lies 0.5 Å off the site. At a charge of +4, it has 3 P at 2.38 to 2.48 Å and 1 Al at 2.73 Å, where P had 2 Al at 2.43 Å and 4 Sr at 3.14 to 3.25 Å (of which 4 Sr are now 3.56 to 5.67 Å away and 1 Al is now 3.06 Å away), and lies 2.3 Å off the site, and one Al atom has moved 3.0 Å away from the defect's site.", "At a charge of +2 it or the atoms near it can rearrange, but the best such structure that was found misses being stable by 0.24 eV where it comes nearest: it has 2 Al at 2.47 to 2.84 Å, 2 P at 2.71 to 2.81 Å and 2 Sr at 3.14 to 3.45 Å, where P had 2 Al at 2.43 Å and 5 Sr at 3.14 to 3.50 Å (of which 3 Sr are now 3.66 to 4.07 Å away), and lies 1.0 Å off the site, and one Al atom has moved 0.9 Å away from the defect's site.", "At a charge of −1 the defect can capture a hole from the valence-band top, which frees 1.08 eV. The atoms then move, by 3.0 amu^½ Å in mass-weighted distance, and give 0.35 eV to phonons, so the emission peaks at 0.73 eV. Of that relaxation, 0.11 eV is the correction for the cell's size, mostly for the ions' polarisation beyond it. The motion and its forces are only those within the cell. By the forces that set off that motion, the phonons' mean energy is 31 meV, and so the Huang–Rhys factor is 11. That makes the band 0.24 eV wide at half its height in the cold, and 0.33 eV at 300 K. The two states' parabolas cross 0.38 eV up, which is the classical barrier to capture without light. Any error in HSE06's gap passes into these energies. Stiff modes rule the phonons' mean energy, so the Huang–Rhys factor is a lower bound. In our tests in GaN, this method's emission peaks were 0.15 to 0.9 eV too low.", "That near the conduction-band bottom, and at so high a charge, (−1/−2) may not lie in the gap at all, given the error of the correction for the cell's size.", "The closed shell at a charge of +2 came out unstable beside a stable open one, from whose structure it wasn't started. So a lower form or spin of it may have been missed, and its energy and levels aren't settled.", "These numbers aren't settled, and are only for information. The charges that came out stable are +4, +1, 0, −1 and −2. With the Fermi level at the valence-band top, the formation energy came out at 1.26 eV at a charge of +2. Counted from the valence-band top, the runs put the level (+4/+1) at 0.60 eV.", "With the Fermi level less than 0.04 eV above the valence-band top its energy is below zero, so it would form until it had pushed the Fermi level back.", "No charge more positive than +4 was calculated, though it may reach one, so a level may be missing, and the formation energy too high. Each charge's spin was chosen at a k-point that splits degenerate levels, and in PBEsol unless another came close there, so a higher one may be the true one. At a charge of +4 it has moved so far that it is really an interstitial beside a vacancy. Only the nearest neighbours are listed, so longer bonds may be left out.", "The remaining notes are on the crystal's structure and ground state.", "Learned potentials relaxed some other structures of this formula and put them higher, and DFT didn't calculate them, so one may still be lower."]}, "run_times": {"this_property": ["Our DFT code, r²SCAN single point (18 atoms, 24 k-points): 9 s on 4 vCPUs (AMD EPYC).", "Our DFT code, HSE06 single point (18 atoms, 36 k-points): 84 s on 32 vCPUs (AMD EPYC).", "Our DFT code, r²SCAN single point with band energies (18 atoms, 50 k-points, bands at 4 k-points): 13 s on 4 vCPUs (AMD EPYC).", "Our DFT code, r²SCAN DFPT Γ-point phonons, permittivity and Born charges with their ground state (18 atoms, 32 k-points, further k-points of its own for the field's response): 81 s on 16 vCPUs (AMD EPYC).", "pydefect, finite-size charge corrections, 33 runs: 2 to 3 s each on 4 vCPUs (AMD EPYC), summing to 80 s.", "Its runs, timed or not, include those on the perfect crystal, and any on an element, but not those behind its hull of competing phases."]}}